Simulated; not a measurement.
{"formula": "BeS", "space_group": "P6_3mc", "property": "Bader charges", "method": {"name": "r²SCAN, with Bader's analysis of the density", "program": "our DFT code", "known_error": "In our tests on over 100 crystals, our DFT code's and VASP's mean charges of an element differed by 0.01 e in the median, and by about 0.3 e at most, in perchlorates, where our DFT code's match a calculation with all the electrons."}, "notes": ["A Bader charge is not an oxidation state: in a salt it's usually smaller, and in an alloy it also counts how the atoms share the space.", "Our own script averages the atoms' charges, and gives any maximum of the density on a bond between two like atoms of a non-metal or metalloid to those atoms.", "The remaining notes are on the crystal's structure and ground state.", "The gap in r²SCAN is typically 20 to 30% too narrow, by our tests."], "structure": {"cell": {"a": 3.434, "c": 5.661}, "sites": [["Be", "2b", "1/3", "2/3", 0], ["S", "2b", "1/3", "2/3", 0.374]], "relaxed_in": "r²SCAN", "starting_structure": "a calculated one from the Alexandria database"}, "values": {"mean_charges_e": {"Be": 1.67, "S": -1.67}, "mean_basin_volumes_Å3": {"Be": 2.0, "S": 26.9}}, "ground_state": {"method": "r²SCAN", "program": "our DFT code", "energy_above_hull_meV_per_atom": 8, "magnetic_order": "none"}, "notes_on_the_results": {"notes": ["The remaining notes are on the crystal's structure and ground state.", "The crystal lies 8 meV per atom above another structure of this formula, a measured one (COD 9008836) in space group F-43m."]}, "run_times": {"this_property": ["Our DFT code, r²SCAN single point with Bader charges (4 atoms, 847 k-points): 5 s on 4 vCPUs (AMD EPYC)."]}}